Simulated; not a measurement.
{"formula": "ZnGeAs2", "space_group": "I-42d", "property": "point defect", "of": {"defect": "Tm on Zn's site"}, "method": {"name": "r²SCAN supercell at one k-point, searched from several starting structures in PBEsol, corrected for its size, and set against HSE06's band edges, with the 4f electrons of Tm held in the core, as many as Tm³⁺ has", "program": "VASP 6.6.1, with our DFT code for the band edges and the permittivity, and pydefect 0.10.1 for the correction", "known_error": "This sort of defect wasn't checked systematically, but donors' levels deeper than 0.1 eV were 0.4 eV from measured ones on average, and anion vacancies' 0.6 eV; any level at which the 4f shell of Tm gains or loses an electron is missing, and so is any charge that needs one; formation energies were 0.5 eV off for Schottky and Frenkel pairs, nearly all in halides, and a like calculation of neutral oxygen vacancies was 0.8 eV off."}, "notes": ["Charges from +1 to −3 were calculated, in a supercell of 48 atoms whose images lie 10.6 Å apart. There, at one k-point, VASP relaxed 19 defect structures with PBEsol, and then, with r²SCAN, the best at each charge that the defect held. A relaxation stops, often at its first step in the second functional, once it is predicted to gain under 4 meV more in the first or 8 meV in the second, and that gain is counted. One that runs out of steps may have up to 50 meV left. The size correction (after Kumagai and Oba) uses a static permittivity of 15.0 to 15.5 by axis.", "The 4f electrons of Tm are held in the core, so any band edge, level or trapping that they would bring is left out.", "A DX centre isn't ruled out, since the search has missed that deep state of charge −1 in other such donors. Only the nearest neighbours are listed, so longer bonds may be left out."], "caution": "Some of these results are doubtful; see the notes after them.", "structure": {"cell": {"a": 5.672, "c": 11.203}, "sites": [["Zn", "4a", 0, 0, 0], ["Ge", "4b", 0, 0, 0.5], ["As", "8d", 0.2509, 0.25, 0.125]], "relaxed_in": "r²SCAN", "starting_structure": "a measured one from the Crystallography Open Database"}, "values": {"host_band_gap_eV": 1.03, "stable_charges": [1, 0], "further_charges_may_be_stable": true, "transition_levels": [{"charges": "+1/0", "above_valence_band_eV": 1.03, "below_conduction_band_eV": 0.0, "kind": "shallow donor"}], "formation_energy_with_fermi_level_at_valence_band_top_eV": {"+1": 1.8, "0": 2.83, "-1": 4.32}, "formation_energy_with_fermi_level_in_mid_gap_eV": 2.32, "growth_for_these_energies": {"favours_the_defect": "most", "chemical_potentials_from_elements_at_0_K_eV": {"Tm": -3.46, "Zn": -0.67}, "in_equilibrium_with": ["solid GeAs from the Materials Project", "solid TmAs from the Materials Project"]}}, "ground_state": {"method": "r²SCAN", "program": "our DFT code", "energy_above_hull_meV_per_atom": 0, "magnetic_order": "none"}, "notes_on_the_results": {"notes": ["Aligned by the mean electrostatic potential, HSE06's valence-band top lies 0.18 eV below r²SCAN's, and its conduction-band bottom 0.24 eV above r²SCAN's, whose gap is 0.61 eV with the supercell's settings. Unless it is said below, a deep level stays put while those edges move, so its depth changes by that edge's shift.", "The level (+1/0) is shallow: no deeper state of its electron was found by a search that began in PBEsol, and a hydrogen-like model with a calculated band mass of 0.07 free-electron masses binds it by under 0.01 eV. No negative state was found to be stable in the gap (though the crossing (+1/−1) lies only 0.23 eV inside the conduction band).", "At a charge of +1, it has 4 As at 2.69 Å, where Zn had 4 As at 2.45 Å.", "At a charge of −1 it or the atoms near it can rearrange, but the best such structure that was found misses being stable by 0.46 eV where it comes nearest: it has 4 As at 2.68 to 2.83 Å and 1 Ge at 2.95 Å, where Zn had 4 As at 2.45 Å, and lies 0.8 Å off the site, and one As atom has moved 1.0 Å away from the defect's site.", "With the Fermi level at the valence-band top, the formation energy is 6.00 eV at a charge of −2 and 7.10 eV at −3. By these runs those charges are never stable, and in a larger cell the defect may not keep them.", "The remaining notes are on the crystal's structure and ground state.", "Only estimates put some other structures of this formula higher, so one may still be lower. They rest partly on a stored DFT result in our DFT code's r²SCAN+rVV10, shifted by a fit to the scale of our DFT code's r²SCAN, and partly on a structure that a learned potential relaxed, and DFT didn't.", "At its size, the gap in r²SCAN is typically 20 to 40% too narrow, by our tests, and can be under half the real one."]}, "run_times": {"this_property": ["Our DFT code, r²SCAN single point (8 atoms, 75 k-points): 9 s on 4 vCPUs (AMD EPYC).", "Our DFT code, HSE06 single point with band energies (8 atoms, 75 k-points, bands at 2 k-points): 41 s on 16 vCPUs (AMD EPYC).", "Our DFT code, r²SCAN single point with band energies (8 atoms, 5×5×5 k-mesh, bands at 4 k-points): 22 s on 4 vCPUs (AMD EPYC).", "Our DFT code, r²SCAN DFPT Γ-point phonons, permittivity and Born charges with their ground state (8 atoms, 200 k-points, 4,320-point k-mesh for the field's response in a reduced basis): 29 min on 32 vCPUs (Intel Xeon).", "pydefect, finite-size charge corrections, 20 runs: 2 to 3 s each on 4 vCPUs (AMD EPYC), summing to 43 s.", "Its runs, timed or not, include those on the perfect crystal, and any on an element, but not those behind its hull of competing phases."]}}